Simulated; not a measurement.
{"formula": "Ba3LaAu4", "space_group": "Pm", "property": "electric field gradients and quadrupole couplings", "method": {"name": "r²SCAN", "program": "dft", "known_error": "These runs use's own PAW data, which differ from the ground state's."}, "notes": ["The gradients are for atoms at rest. Vzz is the tensor's principal value of largest size. A coupling is the size of eQVzz/h, for the isotope's tabulated quadrupole moment Q (Stone, IAEA, INDC(NDS)-0833, 2021). A site's number counts its element's sites in the structure's order.", "Spin–orbit coupling is left out, which can move the gradients at and beside Au. In our tests it moved some heavy elements' by next to nothing, and Bi's in Bi₂Se₃ by over half."], "caution": "Some of these results are doubtful; see the notes after them.", "values": {"sites": {"Ba1": {"Vzz_1e21_V_per_m2": 5.74, "asymmetry": 0.26, "isotope": "137Ba", "quadrupole_coupling_size_MHz": 32.7, "highest_NQR_line_MHz": 16.6}, "Ba2": {"Vzz_1e21_V_per_m2": 8.35, "asymmetry": 0.38, "isotope": "137Ba", "quadrupole_coupling_size_MHz": 47.7, "highest_NQR_line_MHz": 24.4}, "Ba3": {"Vzz_1e21_V_per_m2": -7.9, "asymmetry": 0.51, "isotope": "137Ba", "quadrupole_coupling_size_MHz": 45.1, "highest_NQR_line_MHz": 23.5}, "La": {"Vzz_1e21_V_per_m2": 7.51, "asymmetry": 0.25, "isotope": "139La", "quadrupole_coupling_size_MHz": 37.4, "highest_NQR_line_MHz": 7.96}, "Au1": {"Vzz_1e21_V_per_m2": 12.4, "asymmetry": 0.88, "Vzz_axis": "along c", "isotope": "197Au", "quadrupole_coupling_size_MHz": 164, "highest_NQR_line_MHz": 91.8}, "Au2": {"Vzz_1e21_V_per_m2": -18.9, "asymmetry": 0.26, "Vzz_axis": "along b", "isotope": "197Au", "quadrupole_coupling_size_MHz": 250, "highest_NQR_line_MHz": 127}, "Au3": {"Vzz_1e21_V_per_m2": 13.5, "asymmetry": 0.9, "Vzz_axis": "at 51° to its shortest bond (to Ba)", "isotope": "197Au", "quadrupole_coupling_size_MHz": 178, "highest_NQR_line_MHz": 100}, "Au4": {"Vzz_1e21_V_per_m2": 16.8, "asymmetry": 0.76, "Vzz_axis": "at 86° to its shortest bond (to Au)", "isotope": "197Au", "quadrupole_coupling_size_MHz": 222, "highest_NQR_line_MHz": 121}}}, "structure": {"cell": {"a": 6.246, "b": 5.041, "c": 8.067, "beta": 92.89}, "sites": [["Ba", "1a", 0, 0, 0], ["Ba", "1a", 0.2072, 0, 0.4952], ["Ba", "1b", 0.4958, 0.5, 0.8769], ["La", "1b", 0.7069, 0.5, 0.3702], ["Au", "1a", 0.5248, 0, 0.1702], ["Au", "1a", 0.7099, 0, 0.6215], ["Au", "1b", 0.2021, 0.5, 0.2348], ["Au", "1b", 0.9761, 0.5, 0.7111]], "relaxed_in": "r²SCAN", "starting_structure": "a calculated one from the Open Quantum Materials Database"}, "ground_state": {"method": "r²SCAN", "program": "dft", "energy_above_hull_meV_per_atom": 30, "magnetic_order": "none"}, "notes_on_the_results": {"notes": ["By Löwdin's projections in the DFT code, Au2's d orbitals hold 9.68 electrons, and dxy + dx²−y² − (dxz + dyz)/2 − dz² is +0.01, with z along the axis of Vzz; Au3's d orbitals hold 9.67 electrons, and dxy + dx²−y² − (dxz + dyz)/2 − dz² is −0.01, with z along the axis of Vzz; Au4's d orbitals hold 9.69 electrons, and dxy + dx²−y² − (dxz + dyz)/2 − dz² is 0.00, with z along the axis of Vzz. These counts move charge from anions to cations, so they compare only between sites with like neighbours, and to about 0.03 electron. A positive imbalance makes Vzz more positive, but uneven p orbitals, which aren't counted, often outweigh it.", "The gradient at Au1, Au2, Au3 and Au4 is less sure than the known error says. Those of linear gold(I) were 11 to 38% too small, and those of square-planar gold(III) up to 1.9 mm/s off, most of all where the measured one is near zero.", "At Ba1, Ba2, Ba3 and La, a coarser mesh of k-points may change the gradient by up to a quarter, or by 0.04 × 10²¹ V/m² where it is small.", "Where the asymmetry is near 1, Vzz's sign and axis say little."]}, "run_times": {"this_property": ["r²SCAN single point with electric field gradients (8 atoms, 1,456 k-points): 1.9 min on 16 vCPUs (Intel Xeon).", "r²SCAN single point with electric field gradients on a coarser k-mesh as a check (8 atoms, 720 k-points): 1.7 min on 4 vCPUs (Intel Xeon).", "r²SCAN single point (8 atoms, 336 k-points): 23 s on 16 vCPUs (AMD EPYC).", "Together these used 44 vCPU-minutes."]}}